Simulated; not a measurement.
{"formula": "LaHfPd6", "space_group": "P4/mmm", "property": "optical response and colour of a metal", "method": {"name": "r²SCAN", "program": "dft", "known_error": "In our tests on 21 metals, its reflectance near 633 nm missed the measured one by 4 percentage points in the median, but by 19 to 28 in copper, TiN and AuAl₂, and in an earlier test by 38 in VN."}, "notes": ["The spectrum is that of independent particles, without local fields or spin–orbit coupling. The free electrons' damping isn't calculated, but taken as 0.1 eV. The transitions between bands are smeared by 0.1 eV, and their lifetimes, which would smooth peaks and dips, are left out.", "A reflectance is a flat surface's at normal incidence, and the colour is that of its mirror reflection in daylight. They and ε are means over polarisations. The film is free-standing and has that mean ε, and the sunlight is AM1.5G. The sphere is far smaller than the wavelength, and a value for a range is a mean over photon energy.", "r²SCAN misplaces the f levels of La, so the transitions from or to them are unreliable.", "The lowest plasmon is taken as the first energy at which ε₁ rises through zero with an ε₂ under 2, or under 5 if that zero is sharp. The strongest peak of energy loss can lie far higher. Over 8 eV ε₁ often grazes zero, so the plasmon can be many eV wide, and another zero could have counted. Its energy hasn't been tested against measurement."], "structure": {"cell": {"a": 4.094, "c": 8.175}, "sites": [["La", "1a", 0, 0, 0], ["Hf", "1b", 0, 0, 0.5], ["Pd", "1c", 0.5, 0.5, 0], ["Pd", "1d", 0.5, 0.5, 0.5], ["Pd", "4i", 0, 0.5, 0.2681]], "relaxed_in": "r²SCAN", "starting_structure": "a calculated one from the Alexandria database"}, "values": {"unscreened_plasma_energy_of_free_electrons_eV": 3.63, "least_unscreened_plasma_energy_over_polarisations_eV": 3.34, "polarisation_of_plasmon_and_onset": "across c", "lowest_plasmon_eV": 9.91, "interband_onset_eV": 0.47, "reflectance_percent": {"450 nm": 58, "550 nm": 59, "633 nm": 55, "650 nm": 54}, "permittivity_at_633_nm": {"ε1": 29, "ε2": 26}, "interband_ε2": {"0.5 eV": 11, "0.75 eV": 12, "1 eV": 4.8, "1.25 eV": 4.7, "1.5 eV": 8.8, "2 eV": 28, "3 eV": 20, "5 eV": 10}, "colour_CIELAB": {"L*": 81, "a*": -3, "b*": 0, "C*": 3}, "sunlight_absorbed_by_an_opaque_piece_percent": 50, "daylight_through_a_10_nm_film_percent": 12, "width_of_hyperbolic_range_eV": 0.0, "absorption_of_a_small_sphere_in_water_um2_per_um3": {"400 to 700 nm": 8.2, "700 to 1350 nm": 2.3}, "mean_interband_ε2_from_800_to_2500_nm": 7.7}, "ground_state": {"method": "r²SCAN", "program": "dft", "energy_above_hull_meV_per_atom": 5, "magnetic_order": "none"}, "notes_on_the_results": {"notes": ["The free electrons' plasma energy is 3.63 eV (3.8 across c and 3.3 along c). The plasmon is given for light polarised across c, where the crystal conducts best. That polarisation's ε₁ first rises through zero at 0.75 eV, but with an ε₂ of 12 that is too damped to count as a plasmon. The lowest zero that is sharp, or has little loss, is the plasmon at 9.91 eV.", "Up to 8 eV, the mean ε₂ of the transitions between bands has local peaks of 12 at 0.6 eV and 36 at 2.3 eV. For light polarised across c, the ε₂ of the transitions between bands first reaches 1 at 0.47 eV. A clear window, in which it stays under 1 just above the plasmon, is looked for only where the plasmon lies under 5 eV.", "At 633 nm, depending on the polarisation, it reflects 56% across c and 52% along c, a contrast of 4 points.", "Between 0.5 and 5 eV, a small sphere of it in water absorbs with its most prominent peak at 0.88 eV, where its cross-section for each volume is 7.1 μm² per μm³ and ε is −1.5 + 10i for the polarisation that absorbs most. By 5 eV that cross-section has risen further, to 52. The sphere's plasmon needs ε₁ near −3.5 and a small ε₂.", "From 2.90 eV to 3.73 eV, ε₁ is negative for one polarisation and positive for another, and that is the widest of several such stretches. But to count as hyperbolic it has to be larger in size than ε₂ in both, and no such range is 0.05 eV wide. Within that stretch it comes nearest at 3.12 eV, where ε is −2.3 + 20i across c and 4.1 + 17i along c."]}, "run_times": {"this_property": ["r²SCAN single point with independent-particle optics (8 atoms, 432 k-points, 161 bands, k·p interpolation between the k-points): 1.9 min on 4 vCPUs (AMD EPYC)."]}}